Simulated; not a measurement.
{"formula": "Hf4ZrN5", "space_group": "I4/m", "property": "surface energy and work function", "of": {"face": "(1 1 0)", "terminations": ["HfN, with HfN at 1.04 Å and HfN at 2.00 Å beneath it as cut", "ZrN, with HfN at 1.02 Å beneath it as cut"]}, "method": {"name": "r²SCAN on a slab", "program": "dft", "known_error": "In our r²SCAN tests, work functions were 0.2 eV too low on average and up to 0.7 (37 faces of 16 crystals), and five elements' mean surface energies within 21% of measurement; compounds' are untested."}, "notes": ["The surface stress is rough: in our test on one face of a metal, it went from 0.8 to 1.9 N/m with the mesh and the thickness.", "The cut breaks 26.1 Hf–Zr (3.19 to 3.22 Å), 17.4 Hf–Hf (3.18 to 3.23 Å), 17.4 Hf–N (2.25 to 2.28 Å) and 8.7 Zr–N (2.32 Å) bonds per nm², for the two new faces together.", "The slab's two sides differ, so its energy and stress are their means, and any pair of numbers is in the order of the terminations.", "The slab is bare and stoichiometric. A learned potential (PET-OMat) chose its cut and starting positions, from which r²SCAN relaxed it, with its middle held. A reconstruction may have been missed, and no other thickness was tried.", "The values leave out spin–orbit coupling."], "structure": {"cell": {"a": 7.18, "c": 4.533}, "sites": [["Hf", "8h", 0.1993, 0.397, 0], ["Zr", "2a", 0, 0, 0], ["N", "2b", 0, 0, 0.5], ["N", "8h", 0.1018, 0.694, 0]], "relaxed_in": "r²SCAN", "starting_structure": "a calculated one from the Alexandria database", "slab": {"atoms": 30, "thickness_A": 15.2, "surface_cell": {"a": 4.53, "b": 5.56, "gamma": 65.9}}}, "values": {"mean_surface_energy_J_per_m2": 2.3, "work_function_eV": [2.74, 2.51], "mean_tensile_surface_stress_averaged_over_directions_N_per_m": 2.6, "outer_atoms_move_out_from_slab_middle_A": [{"Hf": -0.15, "N": -0.03}, {"Zr": -0.11, "N": -0.02}]}, "ground_state": {"method": "r²SCAN", "program": "dft", "energy_above_hull_meV_per_atom": 43, "magnetic_order": "none"}, "notes_on_the_results": {"notes": ["Another cut of this face gives 2.33 J/m²."]}, "run_times": {"this_property": ["The learned potential PET-OMat, first guess at the structure, which DFT may not use (10 atoms): 10 s on 4 vCPUs (AMD EPYC).", "The learned potential PET-OMat, screening and relaxations of candidate slabs, 4 runs (at most 112 atoms): from 30 s (1 face) to 3.3 min (14 faces) on 16 vCPUs (AMD EPYC), summing to 5.5 min.", "r²SCAN relaxation in a fixed cell, 5 runs (cell with vacuum): from 47 s (30 atoms, 48 k-points, 6 steps) to 2.1 min (50 atoms, 32 k-points, 7 steps) on 16 vCPUs (AMD EPYC), summing to 7.6 min.", "r²SCAN single point, 8 runs: from 38 s (10 atoms, 1,872 k-points) to 1.8 min (60 atoms, 72 k-points, cell with vacuum) on 16 vCPUs (AMD EPYC), summing to 9.8 min.", "r²SCAN single point, 2 runs: 81 s (10 atoms, 1,740 k-points) and 2.5 min (20 atoms, 912 k-points) on 4 vCPUs (AMD EPYC 9R45).", "Together these used 6.4 vCPU-hours.", "These runs were for 5 cuts of its faces together."]}}